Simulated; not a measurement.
{"formula": "Ba2Mg6In", "space_group": "C2/m", "property": "optical response and colour of a metal", "method": {"name": "r²SCAN", "program": "dft", "known_error": "In our tests on 21 metals, its reflectance near 633 nm missed the measured one by 4 percentage points in the median, but by 19 to 28 in copper, TiN and AuAl₂, and in an earlier test by 38 in VN."}, "notes": ["The spectrum is that of independent particles, without local fields or spin–orbit coupling. The free electrons' damping isn't calculated, but taken as 0.1 eV. The transitions between bands are smeared by 0.1 eV, and their lifetimes, which would smooth peaks and dips, are left out.", "A reflectance is a flat surface's at normal incidence, and the colour is that of its mirror reflection in daylight. They and ε are means over polarisations. The film is free-standing and has that mean ε, and the sunlight is AM1.5G. The sphere is far smaller than the wavelength, and a value for a range is a mean over photon energy.", "The lowest plasmon is taken as the first energy at which ε₁ rises through zero with an ε₂ under 2, or under 5 if that zero is sharp. The strongest peak of energy loss can lie far higher. Over 8 eV ε₁ often grazes zero, so the plasmon can be many eV wide, and another zero could have counted. Its energy hasn't been tested against measurement."], "values": {"unscreened_plasma_energy_of_free_electrons_eV": 3.35, "least_unscreened_plasma_energy_over_polarisations_eV": 3.27, "polarisation_of_plasmon_and_onset": "none, as they are those of the mean ε", "lowest_plasmon_eV": 9.52, "interband_onset_eV": null, "reflectance_percent": {"450 nm": 64, "550 nm": 65, "633 nm": 66, "650 nm": 66}, "permittivity_at_633_nm": {"ε1": -10, "ε2": 16}, "interband_ε2": {"0.5 eV": 85, "0.75 eV": 60, "1 eV": 38, "1.25 eV": 30, "1.5 eV": 22, "2 eV": 16, "3 eV": 7.8, "5 eV": 1.8}, "plasmonic_quality_−ε1/ε2_at_633_nm": 0.63, "colour_CIELAB": {"L*": 85, "a*": 0, "b*": 1, "C*": 1}, "sunlight_absorbed_by_an_opaque_piece_percent": 32, "daylight_through_a_10_nm_film_percent": 29, "width_of_hyperbolic_range_eV": 0.0, "absorption_of_a_small_sphere_in_water_um2_per_um3": {"400 to 700 nm": 20, "700 to 1350 nm": 4.8}, "mean_interband_ε2_from_800_to_2500_nm": 44}, "structure": {"cell": {"a": 10.727, "b": 6.942, "c": 7.405, "beta": 96.68}, "sites": [["Ba", "4i", 0.3414, 0, 0.1161], ["Mg", "4i", 0.1295, 0, 0.6769], ["Mg", "8j", 0.1152, 0.2735, 0.3676], ["In", "2a", 0, 0, 0]], "relaxed_in": "r²SCAN", "starting_structure": "a calculated one from the Alexandria database"}, "ground_state": {"method": "r²SCAN", "program": "dft", "energy_above_hull_meV_per_atom": 68, "magnetic_order": "none"}, "notes_on_the_results": {"notes": ["The free electrons' plasma energy is 3.35 eV (3.5 at 44° from c, 3.3 at 37° from a and 3.3 along b). With the transitions between bands, the lowest plasmon lies at 9.52 eV, where the mean ε₁ rises through zero and ε₂, with the free electrons' part, is 0.21.", "The mean ε₂ of the transitions between bands is already over 1 at 0.3 eV, the lowest energy that is looked at, so no onset is given. A clear window, in which it stays under 1 just above the plasmon, is looked for only where the plasmon lies under 5 eV.", "At 633 nm, depending on the polarisation, the reflectance runs from 61 to 68%, a contrast of 7 points.", "The absorption of a small sphere of it in water has no strong, clear peak between 0.5 and 5 eV, but rises to 285 μm² per μm³ by 5 eV. The sphere's plasmon needs ε₁ near −3.5 and a small ε₂."]}, "run_times": {"this_property": ["r²SCAN single point with independent-particle optics (9 atoms, 245 k-points, 132 bands, k·p interpolation between the k-points): 50 s on 16 vCPUs (AMD EPYC)."]}}